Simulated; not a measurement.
{"formula": "HgMnGa4Se8", "space_group": "C2", "property": "refractive index and optical absorption", "method": {"name": "r²SCAN+rVV10 by independent particles, moved to HSE06's gap, without excitons, local fields, phonons or spin–orbit coupling", "program": "dft", "known_error": "We have no test on magnets, and in our tests on 54 other crystals with direct gaps over 1.2 eV, it missed the refractive index measured below the gap by 3% on average."}, "notes": ["In a magnet one shift for all transitions is crude, and those within an ion's own shell, which colour many such crystals, are missing. If p, d or f levels of Hg form a band edge, spin–orbit coupling mixes them, which can shrink the spread between polarisations.", "The onsets share the error of HSE06's gap. In our tests on eight chalcogenides of divalent manganese, HSE06 missed the measured gap by 0.3 eV on average, and was about 1 eV too narrow in the one oxide.", "The remaining notes are on the crystal's structure and ground state.", "Without a U, the gap in r²SCAN+rVV10 of a compound with moments on an open d shell can be several times too narrow.", "With spin–orbit coupling a gap in r²SCAN+rVV10 is usually too narrow, so it needn't be nearer the real one than the gap without.", "r²SCAN+rVV10 can choose the wrong magnetic order, or give one to a crystal that really has none."], "caution": "Some of these results are doubtful; see the notes after them.", "values": {"refractive_index_at_long_wavelengths": 2.64, "electronic_permittivity": 6.95, "refractive_index_at_589_nm": 2.93, "refractive_index_at_589_nm_by_polarisation": {"along b": 2.89, "nearly perpendicular to the bc plane": 2.93, "along c": 2.95}, "birefringence_at_long_wavelengths": 0.024, "birefringence_at_589_nm": 0.063, "abbe_number": null, "onset_of_direct_absorption_at_1_per_μm_eV": 2.21, "onset_above_band_gap_eV": 0.05, "onset_of_direct_absorption_at_10_per_μm_eV": 3.08, "direct_absorption_at_589_nm_per_μm": 0, "efficiency_of_an_ideal_solar_cell_0.5_μm_thick_by_direct_absorption_percent": 17.6}, "structure": {"cell": {"a": 8.067, "b": 10.791, "c": 8.066, "beta": 90}, "sites": [["Hg", "2a", 0, 0, 0], ["Mn", "2b", 0, 0.4985, 0.5], ["Ga", "2a", 0, 0.497, 0], ["Ga", "2b", 0, 0.0012, 0.5], ["Ga", "4c", 0.2502, 0.7491, 0.2505], ["Se", "4c", 0.0056, 0.6317, 0.7598], ["Se", "4c", 0.0121, 0.1412, 0.2682], ["Se", "4c", 0.2334, 0.357, 0.0115], ["Se", "4c", 0.2389, 0.8667, 0.506]], "relaxed_in": "r²SCAN+rVV10", "starting_structure": "a guess, made by putting other elements into another crystal's structure, and relaxing or resizing it with learned potentials"}, "ground_state": {"method": "r²SCAN+rVV10", "program": "dft", "energy_above_hull_meV_per_atom": 0, "magnetic_order": "antiferromagnetic"}, "notes_on_the_results": {"notes": ["Every transition is moved up by 0.53 eV, which makes the least direct gap 2.16 eV, as in HSE06. That is also its band gap.", "The transition across r²SCAN+rVV10's least direct gap is allowed: its Kane energy 2|p|²/m is 4.89 eV, as a mean over polarisations. That is summed over the 2 transitions within about 0.03 eV of the lowest. Another strong transition lies only 0.04 eV higher, and isn't counted.", "Some polarisation reaches 1 per μm at 2.19 eV, and at 2.27 eV all of them do, a spread of 0.08 eV. The first polarisation lies along c and the last along b, 89° apart.", "Up to 9 eV, the mean ε₂, smoothed by 0.1 eV, has a peak of 9.6 at 6.4 eV.", "The mean index rises by 0.2273 from 656 to 486 nm, for an Abbe number of 8.5, which doesn't count, since the crystal absorbs at or near those wavelengths.", "Sunlight (AM1.5G) offers 11.3 mA/cm² above the band gap of 2.16 eV, of which a film 500 nm thick on a mirror, with no reflection at its front, absorbs 10.3. With only the radiative loss of a perfect absorber with that gap, a film's efficiency would be 17.6%.", "Spin–orbit coupling, which is left out, narrows the band gap by an estimated 0.10 eV, and may move the onsets by as much. The absorption at 589 nm could then be much stronger.", "The remaining notes are on the crystal's structure and ground state.", "The ground state's band edges weren't searched for again with spin–orbit coupling, so its gap with that may be too wide."]}, "run_times": {"this_property": ["HSE06 single point with band energies (28 atoms, 12 k-points, bands at 7 k-points, spin-polarised): 2.6 min on 32 vCPUs (Intel Xeon).", "r²SCAN+rVV10 single point with independent-particle optics (28 atoms, 64 k-points, 32-point k-mesh for the optics, 353 bands, k·p interpolation between the k-points, spin-polarised): 5.4 min on 16 vCPUs (Intel Xeon).", "r²SCAN+rVV10 single point with independent-particle optics (28 atoms, 64 k-points, 1 k-point for the optics, 59 empty bands, spin-polarised): 7.9 min on 16 vCPUs (Intel Xeon).", "Together these used 4.9 vCPU-hours."]}}